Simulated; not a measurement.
{"formula": "Zn(NH3)CO3", "space_group": "Pna2_1", "property": "phonon spectrum", "method": {"name": "harmonic phonons by finite displacements in r²SCAN+rVV10", "program": "The DFT code for the forces and phonopy 4.13 for the interpolation, with our own scripts for the force constants and sums", "known_error": "In our tests of r²SCAN on insulators without moments, the highest optical frequency at Γ, without any longitudinal shift, was typically 1.3% from the measured one (91 crystals) and the entropy at 298 K 1.2% (62), with nine in ten within about 6 and 4%, but one soft polar mode was 30% too low."}, "notes": ["The force constants are from frozen waves at 8 distinct wavevectors, on a superlattice that is at least 10 Å across.", "The LO–TO splitting is from Born charges and ε∞ found by perturbation theory with r²SCAN.", "The optical frequencies at Γ are without the shift of the longitudinal modes.", "The sums over the modes are given whether or not the crystal survives to each temperature, and leave out anharmonicity and thermal expansion.", "An instability between the calculated wavevectors could be missed, as could a weak one to a uniform strain.", "The Debye temperature is that of a Debye spectrum with the same mean frequency, and can lie far from the usual one, which rests on the sound waves.", "The dispersion's lines are in the reciprocal axes of the conventional cell, and run from Γ up to the wave that doubles the primitive cell. A point with * is interpolated, which is least sure for the lowest branches, and can make a real mode imaginary. At ζ = 0 the longitudinal modes have their shift for that direction. Only the lowest and the highest modes are listed, and … stands for the rest.", "Wavevectors q are in the reciprocal axes of the conventional cell.", "The remaining notes are on the crystal's structure and ground state.", "The gap in r²SCAN+rVV10 is typically 20 to 30% too narrow, by our tests."], "values": {"has_imaginary_modes": false, "highest_frequency_cm-1": 3499, "optical_frequencies_at_gamma_cm-1": [45, 49, 70, 70, 77, 78, 81, 94, 102, 121, 122, 129, 135, 136, 136, 146, 151, 155, 161, 164, 177, 184, 187, 196, 197, 205, 206, 218, 221, 272, 275, 276, 279, 290, 291, 318, 319, 321, 330, 332, 335, 378, 381, 381, 393, 452, 454, 454, 457, 663, 673, 684, 705, 717, 728, 737, 742, 743, 746, 746, 750, 754, 758, 762, 762, 837, 839, 839, 840, 1095, 1096, 1106, 1106, 1270, 1270, 1286, 1286, 1410, 1432, 1454, 1468, 1474, 1522, 1526, 1539, 1633, 1633, 1636, 1639, 1669, 1669, 1671, 1674, 3364, 3364, 3368, 3370, 3441, 3443, 3445, 3447, 3491, 3492, 3494, 3497], "highest_longitudinal_frequency_at_gamma_cm-1": 3499, "frequencies_at_zone_boundary_cm-1": {"q = (1/2, 0, 0)": [27, 27, 40, 40, 62, 62, 72, 72, 86, 86, 95, 95, 115, 115, 130, 130, 140, 140, 146, 146, 156, 156, 176, 176, 185, 185, 194, 194, 211, 211, 215, 215, 273, 273, 276, 276, 293, 293, 323, 323, 332, 332, 341, 341, 378, 378, 389, 389, 453, 453, 456, 456, 674, 674, 697, 697, 720, 720, 741, 741, 745, 745, 746, 746, 757, 757, 762, 762, 838, 838, 839, 839, 1096, 1096, 1106, 1106, 1270, 1270, 1288, 1288, 1444, 1444, 1467, 1467, 1491, 1491, 1556, 1556, 1634, 1634, 1636, 1636, 1670, 1670, 1672, 1672, 3364, 3364, 3369, 3369, 3442, 3442, 3447, 3447, 3492, 3492, 3498, 3498], "q = (0, 1/2, 0)": [35, 35, 41, 41, 66, 66, 78, 78, 86, 86, 104, 104, 121, 121, 129, 129, 141, 141, 142, 142, 164, 164, 169, 169, 184, 184, 203, 203, 206, 206, 217, 217, 276, 276, 276, 276, 299, 299, 307, 307, 332, 332, 341, 341, 378, 378, 389, 389, 453, 453, 455, 455, 668, 668, 699, 699, 728, 728, 731, 731, 743, 743, 754, 754, 756, 756, 759, 759, 838, 838, 840, 840, 1100, 1100, 1101, 1101, 1270, 1270, 1293, 1293, 1420, 1420, 1466, 1466, 1516, 1516, 1548, 1548, 1634, 1634, 1639, 1639, 1671, 1671, 1673, 1673, 3364, 3364, 3370, 3370, 3442, 3442, 3454, 3454, 3491, 3491, 3495, 3495], "q = (0, 1/2, 1/2)": [39, 39, 52, 52, 64, 64, 72, 72, 89, 89, 112, 112, 119, 119, 125, 125, 142, 142, 148, 148, 154, 154, 159, 159, 185, 185, 193, 193, 217, 217, 219, 219, 274, 274, 277, 277, 292, 292, 316, 316, 329, 329, 336, 336, 381, 381, 389, 389, 455, 455, 456, 456, 675, 675, 685, 685, 730, 730, 740, 740, 741, 741, 748, 748, 750, 750, 756, 756, 839, 839, 840, 840, 1096, 1096, 1106, 1106, 1276, 1276, 1281, 1281, 1428, 1428, 1458, 1458, 1485, 1485, 1544, 1544, 1641, 1641, 1642, 1642, 1667, 1667, 1669, 1669, 3368, 3368, 3372, 3372, 3444, 3444, 3446, 3446, 3493, 3493, 3496, 3496], "q = (1/2, 1/2, 1/2)": [42, 42, 54, 54, 62, 62, 84, 84, 89, 89, 101, 101, 108, 108, 126, 126, 143, 143, 150, 150, 158, 158, 160, 160, 189, 189, 192, 192, 212, 212, 220, 220, 274, 274, 277, 277, 293, 293, 317, 317, 332, 332, 334, 334, 384, 384, 385, 385, 455, 455, 456, 456, 680, 680, 680, 680, 731, 731, 739, 739, 741, 741, 747, 747, 753, 753, 754, 754, 839, 839, 840, 840, 1096, 1096, 1106, 1106, 1278, 1278, 1279, 1279, 1439, 1439, 1452, 1452, 1483, 1483, 1545, 1545, 1642, 1642, 1642, 1642, 1667, 1667, 1669, 1669, 3368, 3368, 3372, 3372, 3444, 3444, 3445, 3445, 3493, 3493, 3496, 3496], "q = (1/2, 0, 1/2)": [46, 46, 46, 46, 74, 74, 74, 74, 97, 97, 97, 97, 113, 113, 113, 113, 142, 142, 142, 142, 164, 164, 164, 164, 191, 191, 191, 191, 216, 216, 216, 216, 275, 275, 275, 275, 302, 302, 302, 302, 340, 340, 340, 340, 384, 384, 384, 384, 455, 455, 455, 455, 679, 679, 679, 679, 735, 735, 735, 735, 747, 747, 747, 747, 752, 752, 752, 752, 841, 841, 841, 841, 1100, 1100, 1100, 1100, 1278, 1278, 1278, 1278, 1442, 1442, 1442, 1442, 1515, 1515, 1515, 1515, 1641, 1641, 1641, 1641, 1668, 1668, 1668, 1668, 3369, 3369, 3369, 3369, 3444, 3444, 3444, 3444, 3495, 3495, 3495, 3495], "q = (1/2, 1/2, 0)": [47, 47, 53, 53, 56, 56, 78, 78, 97, 97, 105, 105, 110, 110, 128, 128, 137, 137, 141, 141, 164, 164, 170, 170, 191, 191, 195, 195, 208, 208, 212, 212, 276, 276, 276, 276, 300, 300, 304, 304, 337, 337, 340, 340, 380, 380, 388, 388, 454, 454, 454, 454, 674, 674, 693, 693, 729, 729, 730, 730, 744, 744, 750, 750, 758, 758, 760, 760, 838, 838, 839, 839, 1100, 1100, 1101, 1101, 1270, 1270, 1293, 1293, 1430, 1430, 1461, 1461, 1505, 1505, 1555, 1555, 1635, 1635, 1637, 1637, 1672, 1672, 1672, 1672, 3364, 3364, 3371, 3371, 3442, 3442, 3452, 3452, 3491, 3491, 3497, 3497], "q = (0, 0, 1/2)": [48, 48, 50, 50, 64, 64, 81, 81, 94, 94, 98, 98, 115, 115, 120, 120, 138, 138, 148, 148, 155, 155, 163, 163, 184, 184, 196, 196, 216, 216, 220, 220, 274, 274, 276, 276, 297, 297, 312, 312, 336, 336, 337, 337, 380, 380, 389, 389, 455, 455, 455, 455, 678, 678, 680, 680, 732, 732, 738, 738, 745, 745, 750, 750, 753, 753, 754, 754, 840, 840, 842, 842, 1100, 1100, 1101, 1101, 1277, 1277, 1278, 1278, 1428, 1428, 1456, 1456, 1509, 1509, 1517, 1517, 1640, 1640, 1642, 1642, 1668, 1668, 1669, 1669, 3368, 3368, 3370, 3370, 3444, 3444, 3445, 3445, 3495, 3495, 3495, 3495]}, "dispersion_cm-1": {"(ζ, 0, 0)": {"ζ = 0": [0, 0, 0, 45, 49, 70, 72, 77, 78, 81, 94, 102, 121, 122, 129, 135, 136, "…", 3448, 3491, 3492, 3497, 3499], "ζ = 1/4*": [14, 19, 32, 47, 50, 61, 69, 78, 86, 87, 92, 95, 117, 120, 129, "…", 3448, 3491, 3492, 3497, 3499], "ζ = 1/2": [27, 27, 40, 40, 62, 62, 72, 72, 86, 86, 95, 95, 115, 115, 130, 130, 140, 140, 146, 146, 156, 156, 176, 176, 185, 185, 194, 194, 211, 211, "…", 3369, 3369, 3442, 3442, 3447, 3447, 3492, 3492, 3498, 3498]}, "(0, ζ, 0)": {"ζ = 0": [0, 0, 0, 45, 49, 70, 70, 77, 78, 81, 94, 102, 122, 129, 129, 135, 136, "…", 3460, 3491, 3492, 3494, 3498], "ζ = 1/4*": [16, 24, 45, 49, 58, 65, 68, 71, 79, 86, 98, 111, 118, 125, 128, "…", 3458, 3491, 3492, 3494, 3497], "ζ = 1/2": [35, 35, 41, 41, 66, 66, 78, 78, 86, 86, 104, 104, 121, 121, 129, 129, 141, 141, 142, 142, 164, 164, 169, 169, 184, 184, 203, 203, 206, 206, "…", 3370, 3370, 3442, 3442, 3454, 3454, 3491, 3491, 3495, 3495]}, "(0, 0, ζ)": {"ζ = 0": [0, 0, 0, 45, 49, 70, 70, 78, 80, 81, 94, 102, 121, 129, 129, 135, 136, "…", 3447, 3492, 3494, 3496, 3497], "ζ = 1/4*": [33, 36, 40, 48, 62, 64, 66, 79, 82, 83, 98, 106, 114, 121, 127, "…", 3446, 3493, 3494, 3496, 3496], "ζ = 1/2": [48, 48, 50, 50, 64, 64, 81, 81, 94, 94, 98, 98, 115, 115, 120, 120, 138, 138, 148, 148, 155, 155, 163, 163, 184, 184, 196, 196, 216, 216, "…", 3370, 3370, 3444, 3444, 3445, 3445, 3495, 3495, 3495, 3495]}}, "density_of_states": {"bin_width_cm-1": 200, "percent_of_modes": [26, 19, 4, 15, 4, 4, 4, 7, 7, 0, 0, 0, 0, 0, 0, 0, 4, 7]}, "mean_frequency_cm-1": 945, "mean_frequency_by_element_cm-1": {"Zn": 175, "C": 1012, "O": 514, "N": 578, "H": 1732}, "debye_temperature_of_the_mean_frequency_K": 1813, "widest_gap_cm-1": 1690, "branch_groups": [{"branches": 32, "range_cm-1": [0, 225], "kinetic_energy_percent": {"O": 41, "Zn": 27, "N": 20}}, {"branches": 4, "range_cm-1": [272, 279], "kinetic_energy_percent": {"H": 84}}, {"branches": 8, "range_cm-1": [290, 355], "kinetic_energy_percent": {"O": 61, "Zn": 19, "C": 12}}, {"branches": 4, "range_cm-1": [377, 393], "kinetic_energy_percent": {"O": 77, "Zn": 17}}, {"branches": 4, "range_cm-1": [452, 457], "kinetic_energy_percent": {"N": 65, "Zn": 18, "H": 14}}, {"branches": 4, "range_cm-1": [663, 705], "kinetic_energy_percent": {"H": 84, "N": 11}}, {"branches": 12, "range_cm-1": [717, 763], "kinetic_energy_percent": {"O": 61, "H": 30}}, {"branches": 4, "range_cm-1": [837, 845], "kinetic_energy_percent": {"C": 76, "O": 23}}, {"branches": 4, "range_cm-1": [1095, 1106], "kinetic_energy_percent": {"O": 99}}, {"branches": 4, "range_cm-1": [1270, 1298], "kinetic_energy_percent": {"H": 84, "N": 15}}, {"branches": 8, "range_cm-1": [1410, 1569], "kinetic_energy_percent": {"C": 70, "O": 27}}, {"branches": 4, "range_cm-1": [1633, 1642], "kinetic_energy_percent": {"H": 92}}, {"branches": 4, "range_cm-1": [1667, 1674], "kinetic_energy_percent": {"H": 95}}, {"branches": 4, "range_cm-1": [3364, 3374], "kinetic_energy_percent": {"H": 97}}, {"branches": 4, "range_cm-1": [3441, 3460], "kinetic_energy_percent": {"H": 92}}, {"branches": 4, "range_cm-1": [3491, 3499], "kinetic_energy_percent": {"H": 92}}], "zero_point_energy_meV_per_atom": 175.7, "vibrational_free_energy_meV_per_atom": {"50 K": 175, "100 K": 174, "200 K": 165, "298 K": 152, "600 K": 87, "1000 K": -42}, "vibrational_entropy_J_per_K_mol_atoms": {"50 K": 1.8, "100 K": 5.0, "200 K": 10.7, "298 K": 15.3, "600 K": 25.9, "1000 K": 35.7}, "isochoric_heat_capacity_J_per_K_mol_atoms": {"50 K": 3.1, "100 K": 6.3, "200 K": 10.3, "298 K": 12.8, "600 K": 17.5, "1000 K": 20.5}, "isochoric_specific_heat_at_298_K_J_per_g_K": 0.808, "mean_on_site_force_constant_N_per_m": {"Zn": 198, "C": 909, "O": 411, "N": 832, "H": 269}, "rms_displacement_along_one_axis_at_298_K_Å": {"Zn": 0.143, "C": 0.13, "O": 0.158, "N": 0.164, "H": 0.236}, "rms_displacement_along_one_axis_at_0_K_Å": {"Zn": 0.052, "C": 0.058, "O": 0.07, "N": 0.077, "H": 0.155}, "rms_displacement_by_axis_at_298_K_Å": {"Zn": {"a": 0.131, "b": 0.141, "c": 0.157}, "C": {"a": 0.122, "b": 0.126, "c": 0.14}, "O": {"a": 0.13, "b": 0.154, "c": 0.184}, "N": {"a": 0.167, "b": 0.163, "c": 0.16}, "H": {"a": 0.237, "b": 0.241, "c": 0.231}}}, "structure": {"cell": {"a": 9.197, "b": 7.544, "c": 5.256}, "sites": [["Zn", "4a", 0.1426, 0.1825, 0], ["C", "4a", 0.122, 0.8616, 0.2578], ["O", "4a", 0.0148, 0.1065, 0.7241], ["O", "4a", 0.1606, 0.7188, 0.3731], ["O", "4a", 0.218, 0.9687, 0.1745], ["N", "4a", 0.0607, 0.3455, 0.2605], ["H", "4a", 0.0446, 0.6304, 0.7112], ["H", "4a", 0.0612, 0.2818, 0.4321], ["H", "4a", 0.11, 0.4654, 0.2861]], "relaxed_in": "r²SCAN+rVV10", "starting_structure": "a calculated one from the Materials Project"}, "ground_state": {"method": "r²SCAN+rVV10", "program": "dft", "energy_above_hull_meV_per_atom": 3, "magnetic_order": "none"}, "notes_on_the_results": {"notes": ["The zone's boundary is listed only where a wave doubles the cell. The softest mode there has 50% of its kinetic energy on Zn and 32% on O."]}, "run_times": {"this_property": ["r²SCAN+rVV10 single point (36 atoms, 32 k-points): 24 s on 4 vCPUs (AMD EPYC).", "r²SCAN+rVV10 single point, 245 runs: from 6 s (36 atoms, 32 k-points) to 23 s (72 atoms, 16 k-points) on 16 vCPUs, summing to 59 min.", "r²SCAN DFPT permittivity and Born charges with their ground state (36 atoms, 45 k-points, further k-points of its own for the field's response): 20 s on 16 vCPUs (AMD EPYC).", "phonopy, phonon spectrum and thermal properties from given force constants (36 atoms): 8 s on 4 vCPUs (AMD EPYC).", "phonopy, phonon density of states from given force constants (36 atoms): 4 s on 4 vCPUs (AMD EPYC).", "phonopy, phonon dispersion from given force constants (36 atoms): 2 s on 4 vCPUs (AMD EPYC).", "Together these used 16 vCPU-hours."]}}